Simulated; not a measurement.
{"formula": "LiCoBO3", "space_group": "P-1", "property": "refractive index and optical absorption", "method": {"name": "r²SCAN+U by independent particles, moved to HSE06's gap, without excitons, local fields, phonons or spin–orbit coupling", "program": "our DFT code", "known_error": "We have no test on magnets, and in our tests on 54 other crystals with direct gaps over 1.2 eV, it missed the refractive index measured below the gap by 3% on average."}, "notes": ["In a magnet one shift for all transitions is crude, and those within an ion's own shell, which colour many such crystals, are missing.", "The onsets share the error of HSE06's gap. In our tests on 44 magnetic insulators of 3d metals, HSE06 missed the measured gap, mostly an edge of absorption, by 0.7 eV on average, and was usually too wide.", "The remaining notes are on the crystal's structure and ground state.", "In our tests on oxides, the gap in r²SCAN with a U missed measured ones by 0.5 eV on average, and was about as often too wide as too narrow.", "r²SCAN+U can choose the wrong magnetic order, or give one to a crystal that really has none."], "structure": {"cell": {"a": 5.112, "b": 5.109, "c": 5.995, "alpha": 62.89, "beta": 64.57, "gamma": 60.06}, "sites": [["Li", "2i", 0.1244, 0.2622, 0.1752], ["Co", "2i", 0.2528, 0.1124, 0.7235], ["B", "2i", 0.42, 0.5781, 0.2384], ["O", "2i", 0.1758, 0.8634, 0.184], ["O", "2i", 0.2933, 0.4318, 0.7952], ["O", "2i", 0.3783, 0.295, 0.3189]], "relaxed_in": "r²SCAN+U (U = 2.3 eV on Co)", "starting_structure": "a calculated one from the Alexandria database"}, "values": {"refractive_index_at_long_wavelengths": 1.72, "electronic_permittivity": 2.96, "refractive_index_at_589_nm": 1.74, "refractive_index_at_589_nm_by_polarisation": {"at 12° from c": 1.7, "at 26° from b": 1.76, "at 22° from a": 1.77}, "birefringence_at_long_wavelengths": 0.069, "birefringence_at_589_nm": 0.074, "abbe_number": 48, "onset_of_direct_absorption_at_1_per_μm_eV": 5.06, "onset_above_band_gap_eV": 0.09, "onset_of_direct_absorption_at_10_per_μm_eV": 5.77, "direct_absorption_at_589_nm_per_μm": 0, "efficiency_of_an_ideal_solar_cell_0.5_μm_thick_by_direct_absorption_percent": 0.0}, "ground_state": {"method": "r²SCAN+U", "program": "our DFT code", "energy_above_hull_meV_per_atom": 0, "magnetic_order": "antiferromagnetic"}, "repeats": [{"of": "an absorption spectrum", "report": ["Optical spectrum by independent particles, in VASP with r²SCAN+U, on the structure that r²SCAN+U relaxed in our DFT code, without excitons, local fields, phonons or spin–orbit coupling. It takes from our DFT code what the highest bands add to ε₁. VASP's own direct gap at our DFT code's k-point is 3.69 eV, against 3.85 in our DFT code. VASP's spectrum is moved to the first run's gaps in HSE06, which weren't repeated here.", "It gives: Kane energy of the transition across the least direct gap, 0.01 eV; photon energy at which absorption reaches 1 per μm, 5.06 eV; height of the onset of absorption above the band gap, 0.09 eV; absorption coefficient at 589 nm, 0.00 per μm; spread of the onset of absorption between polarisations, 0.04 eV; refractive index at 589 nm, 1.73; birefringence at 589 nm, 0.070; electronic permittivity by independent particles, 2.92; Abbe number, 50.8; long-wave birefringence by independent particles, 0.066; limiting solar efficiency of a film 500 nm thick, 0.0%."]}], "notes_on_the_results": {"notes": ["Every transition is moved up by 1.12 eV, which makes the least direct gap 4.97 eV, as in HSE06. That is also its band gap, to within 0.02 eV.", "The transition across r²SCAN+U's least direct gap is forbidden or nearly so: its Kane energy 2|p|²/m is under 0.01 eV. No transition at that point up to 3.0 eV higher has a mean Kane energy of 1 eV.", "The polarisations' onsets lie close together: their spread, from where one reaches 1 per μm to where all do, is 0.03 eV.", "Up to 12 eV, the mean ε₂, smoothed by 0.1 eV, has peaks of 1.1 at 6.0 eV, 2.6 at 9.3 eV and 3.1 at 11.1 eV."]}, "run_times": {"this_property": ["Our DFT code, HSE06 single point with band energies (24 atoms, 24 k-points, bands at 7 k-points, spin-polarised): 48 s on 16 vCPUs (Intel Xeon).", "Our DFT code, r²SCAN+U single point with independent-particle optics (24 atoms, 192 k-points, 160 bands, k·p interpolation between the k-points, spin-polarised): 66 s on 16 vCPUs (AMD EPYC).", "Our DFT code, r²SCAN+U single point with independent-particle optics (24 atoms, 192 k-points, 1 k-point for the optics, 57 empty bands, spin-polarised): 52 s on 16 vCPUs (AMD EPYC).", "Together these used 44 vCPU-minutes."]}}